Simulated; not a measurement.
{"formula": "NbWIr6", "space_group": "P4/mmm", "property": "plasma frequency and Fermi velocity", "method": {"name": "r²SCAN", "program": "The DFT code and BoltzTraP2 26.3.1", "known_error": "In our tests on 28 metals, its plasma frequencies missed the measured ones by 13% in the median and were mostly too high, most of all in the magnets Fe and FeSn, at 1.7 and 2.6 times the measured."}, "notes": ["BoltzTraP2 interpolated the bands from 1080 irreducible k-points. The sums over the Fermi surface are at 300 K, without spin–orbit coupling. The plasma frequency is Drude's, unscreened. All electrons are taken to have one mean free path λ, which isn't calculated. Correlations that make electrons heavier are left out."], "structure": {"cell": {"a": 5.496, "c": 3.883}, "sites": [["Nb", "1a", 0, 0, 0], ["W", "1c", 0.5, 0.5, 0], ["Ir", "2f", 0, 0.5, 0], ["Ir", "4k", 0.2536, 0.2536, 0.5]], "relaxed_in": "r²SCAN", "starting_structure": "a calculated one from the Alexandria database"}, "values": {"plasma_frequency_eV": 5.59, "rms_fermi_velocity_1e5_m_per_s": 6.73, "resistivity_times_mean_free_path_1e-16_ohm_m2": 11.2}, "ground_state": {"method": "r²SCAN", "program": "dft", "energy_above_hull_meV_per_atom": 31, "magnetic_order": "none"}, "notes_on_the_results": {"notes": ["On their own k-mesh, these sums have 0.39 states per eV and atom at the Fermi level.", "The resistivity times λ is 11.3 × 10⁻¹⁶ Ω m² in the ab plane and 11.1 along c, with a harmonic mean of 11.2."]}, "run_times": {"this_property": ["r²SCAN single point with band energies, 2 runs (8 atoms, 350 k-points): 16 s (bands at 180 k-points) and 23 s (bands at 74 k-points) on 4 vCPUs.", "r²SCAN single point with band energies, 5 runs (8 atoms, 350 k-points): from 9 s (bands at 320 k-points) to 18 s (bands at 1,080 k-points) on 16 vCPUs, summing to 58 s.", "BoltzTraP2, band interpolation and Boltzmann transport, 4 runs (8 atoms): from 7 s (9 bands, 180 irreducible k-points) to 18 s (10 bands, 1,080 irreducible k-points) on 4 vCPUs (Intel Xeon), summing to 43 s.", "Together these used 21 vCPU-minutes."]}}